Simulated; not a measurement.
{"formula": "Cu6TaNbSe8", "space_group": "F-43m", "property": "point defect", "of": {"defect": "Se vacancy", "site": ["Se", "16e", 0.6247, 0.6247, 0.6247]}, "method": {"name": "DD-RSH-CAM supercell at one k-point, with the atoms held where r²SCAN left them after a search in PBEsol, and corrected for its size", "program": "VASP 6.6.1, with our DFT code for the band gap and the permittivities, and pydefect 0.10.1 for the correction", "known_error": "Seven anion vacancies' levels were 0.2 eV from measured ones on average."}, "notes": ["Charges from +2 to −2 were calculated, in a supercell of 64 atoms whose images lie 11.3 Å apart. There, at one mean-value k-point, away from Γ, VASP relaxed twelve defect structures with PBEsol, and then, with r²SCAN, the best at each charge that the defect held. A relaxation stops, often at its first step in the second functional, once it is predicted to gain under 4 meV more in the first or 8 meV in the second, and that gain is counted. One that runs out of steps may have up to 50 meV left. The size correction (after Kumagai and Oba) uses a static permittivity of 7.0. Of two sites it is on the one that is lowest at a charge of +2, by 0.18 eV in PBEsol. Its other charges were started only there, and on another site its levels may differ.", "The remaining notes are on the crystal's structure and ground state.", "r²SCAN puts Cu's and Ag's filled d levels too high, so such a compound's gap is typically 0.6 to 1.1 eV too narrow, and can close."], "caution": "Some of these results are doubtful; see the notes after them.", "values": {"host_band_gap_eV": 2.73, "stable_charges": [1, 0, -1], "transition_levels": [{"charges": "+1/0", "above_valence_band_eV": 1.05, "below_conduction_band_eV": 1.68}, {"charges": "0/-1", "above_valence_band_eV": 2.61, "below_conduction_band_eV": 0.13}]}, "structure": {"cell": {"a": 11.33}, "sites": [["Cu", "24f", 0.2503, 0, 0], ["Ta", "4a", 0, 0, 0], ["Nb", "4b", 0.5, 0.5, 0.5], ["Se", "16e", 0.1245, 0.1245, 0.1245], ["Se", "16e", 0.6247, 0.6247, 0.6247]], "relaxed_in": "r²SCAN", "starting_structure": "a calculated one from the Materials Project"}, "ground_state": {"method": "r²SCAN", "program": "our DFT code", "energy_above_hull_meV_per_atom": 0, "magnetic_order": "none"}, "notes_on_the_results": {"notes": ["VASP then ran DD-RSH-CAM on five of the defect's structures and on the perfect cell, with the atoms held. Those are the states that were stable in r²SCAN or might become so, and the hybrid hasn't tested any other charge. The valence-band top is the perfect cell's highest level, moved by r²SCAN's step from its k-point to the true top, and the gap of 2.7 eV is DD-RSH-CAM's by our DFT code. These values leave out spin–orbit coupling, which narrows the ground state's gap by 0.02 eV. DD-RSH-CAM's share of exact exchange falls from 100% at short range to 15% at long range, which is the inverse of the crystal's electronic permittivity, and is half way between at 0.4 Å. Where a band edge is made of d levels whose shell isn't full, DD-RSH-CAM's gap can be far too wide: by 1 to 3 eV in the monoxides from MnO to NiO (Liu et al., 2020, J. Phys.: Condens. Matter 32, 015502). In our tests it is 0.7 eV too wide in TiO₂, whose shell is empty, and in LiCoO₂, whose cobalt has no moment, it is 6.5 eV where HSE06 gives 4.2. In our tests DD-RSH-CAM gives Cu₂O its measured gap, but makes those of CuCl, CuBr and CuI 0.5 to 0.8 eV too wide.", "As the Fermi level rises through the gap, the defect's charge goes from +1 to 0, then −1. (+1/0) lies 1.05 eV above the valence-band top and 1.68 eV below the conduction-band bottom. (0/−1) lies 2.61 eV above the valence-band top and 0.13 eV below the conduction-band bottom.", "Counting from the valence-band top, the study from r²SCAN's energies, in HSE06's gap of 2.3 eV, has (+1/0) at 0.93 eV; (0/−1) at 2.03 eV. That puts (+1/0) 1.36 eV and (0/−1) 0.27 eV below HSE06's conduction-band bottom.", "At a charge of +1, with one unpaired electron and 82% of the atoms' spin on one Nb, its 3 nearest Cu (at first 2.45 Å away) move about 0.4 Å outwards, and its nearest Nb (at first 2.45 Å away) moves about 0.05 Å outwards. At a charge of 0, its 3 nearest Cu (at first 2.45 Å away) move about 0.05 Å inwards, and its nearest Nb (at first 2.45 Å away) moves about 0.2 Å outwards. At a charge of −1, with one unpaired electron and 76% of the atoms' spin on one Nb, its 3 nearest Cu (at first 2.45 Å away) move by up to 0.1 Å outwards and 0.5 Å inwards, and its nearest Nb (at first 2.45 Å away) moves about 0.1 Å outwards.", "At a charge of −1, DD-RSH-CAM leaves a force of 1.2 eV/Å, net of any in the perfect cell, on an atom, so that state might gain up to some tenths of an eV by relaxing."]}, "run_times": {"this_property": ["Our DFT code, r²SCAN DFPT permittivity and Born charges with their ground state (16 atoms, 4×4×4 k-mesh, further k-points of its own for the field's response): 22 s on 16 vCPUs (AMD EPYC).", "Our DFT code, RPA@r²SCAN dielectric matrix at one q-point with its ground state (16 atoms, 1 k-point, 1,517 empty bands, 150 eV screening cutoff): 28 s on 16 vCPUs (AMD EPYC).", "Our DFT code, DD-RSH-CAM single point (16 atoms, 3×3×3 k-mesh): 59 s on 16 vCPUs (AMD EPYC).", "Our DFT code, DD-RSH-CAM's screened stand-in single point with band energies (16 atoms, 3×3×3 k-mesh, bands at 1 k-point): 85 s on 16 vCPUs (AMD EPYC).", "Our DFT code, r²SCAN single point (16 atoms, 3×3×3 k-mesh): 14 s on 4 vCPUs (AMD EPYC).", "Our DFT code, HSE06 single point with band energies (16 atoms, 3×3×3 k-mesh, bands at 1 k-point): 56 s on 16 vCPUs (AMD EPYC).", "Our DFT code, r²SCAN single point with band energies (16 atoms, 4×4×4 k-mesh, bands at 4 k-points): 25 s on 4 vCPUs (AMD EPYC).", "Our DFT code, r²SCAN DFPT Γ-point phonons, permittivity and Born charges with their ground state (16 atoms, 4×4×4 k-mesh, further k-points of its own for the field's response): 63 s on 16 vCPUs (AMD EPYC).", "pydefect, finite-size charge corrections, 18 runs: 2 to 4 s each on 4 vCPUs, summing to 49 s.", "Its runs, timed or not, include those on the perfect crystal, and the semilocal search for the defect's structures."]}}